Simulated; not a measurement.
{"formula": "CoMnS2", "space_group": "P-4m2", "property": "relaxed structure and formation energy", "method": {"name": "r²SCAN+rVV10", "program": "dft", "known_error": "On layered crystals in our tests, it missed measured formation enthalpies by 0.08 eV per atom and volumes by 1.9% on average. Its competing phases and elements may have used one too. Put on one zero, their energies agreed within 0.13 meV per atom in nine of ten, but about one magnetic run in fifty ended in another state."}, "notes": ["A learned potential took the relaxation's first steps, and DFT finished it. No distortion of lower symmetry was looked for, except any that an order of spins or orbitals brings, so the crystal may be unstable against one.", "The hull is built from a list of measured and predicted phases of these elements, in the same method. Most of those were relaxed by a learned potential and then loosely by DFT, which in a few left the potential's cell as it was.", "In our tests the cohesive energies of 22 transition metals missed by 0.4 eV per atom on average, and a compound carries its elements' errors in proportion.", "The states at the Fermi level are averaged over about 0.1 eV.", "Without a U, r²SCAN+rVV10 can turn an insulating sulfide or selenide with moments into a metal, as r²SCAN did GaV₄S₈ in our tests, though most such metals had no gap in HSE06 either.", "r²SCAN+rVV10 can give a metal moments that are too large, or that the real one lacks, and can choose the wrong order."], "caution": "Some of these results are doubtful; see the notes after them.", "values": {"formation_energy_eV_per_atom": -0.639, "energy_above_hull_meV_per_atom": 160, "cohesive_energy_eV_per_atom": 4.29, "band_gap_eV": 0.0, "states_at_fermi_level_per_eV_per_atom": 0.24, "unenhanced_sommerfeld_coefficient_mJ_per_K2_per_mol_of_atoms": 0.56, "density_g_per_cm3": 3.91, "volume_Å3_per_atom": 18.88, "magnetic_order": "ferrimagnetic", "kind_of_order_is_decided_in_this_method": true, "net_moment_μB_per_formula_unit": 2.0, "dimensions_of_bonding": 2, "is_polar": false, "nearest_neighbours_Å": {"Co–S": 2.33, "Mn–S": 2.33}, "neighbours": {"Co": "4 S at 2.33 Å and 4 Mn at 2.81 Å [CoS₄ tetrahedron, angles 106 to 117°]", "Mn": "4 S at 2.33 Å and 4 Co at 2.81 Å [MnS₄ tetrahedron, angles 106 to 117°]", "S": "2 Co at 2.33 Å and 2 Mn at 2.33 Å"}, "shortest_distances_of_other_pairs_Å": {"Co–Co": 3.97, "Mn–Mn": 3.97}, "lowest_mixture_of_other_formulas": [{"formula": "CoS", "space_group": "F-43m", "share_of_atoms": 0.5, "formation_energy_eV_per_atom": -0.494, "structure_is_from": "our own calculations"}, {"formula": "MnS", "space_group": "F-43m", "share_of_atoms": 0.5, "formation_energy_eV_per_atom": -1.103, "structure_is_from": "the Materials Project"}], "energy_above_that_mixture_meV_per_atom": 160}, "structure": {"cell": {"a": 3.972, "c": 4.786}, "sites": [["Co", "1a", 0, 0, 0], ["Mn", "1b", 0.5, 0.5, 0], ["S", "2g", 0, 0.5, 0.2565]], "relaxed_in": "r²SCAN+rVV10", "before_relaxation": {"source": "a calculated one from the Alexandria database", "space_group": "P-4m2", "cell": {"a": 3.619, "c": 5.664}, "sites": [["Co", "1a", 0, 0, 0], ["Mn", "1b", 0.5, 0.5, 0], ["S", "2g", 0, 0.5, 0.2158]]}}, "notes_on_the_results": {"notes": ["The crystal's relaxation moved far from the starting structure.", "Through its 4 S, Co shares edges with 4 Mn, and corners with 4 Co (Co–S–Co 117°). Through its 4 S, Mn shares edges with 4 Co, and corners with 4 Mn (Mn–S–Mn 117°).", "The strongest bonds, judged by their lengths, form layers, and the shortest contact between those is S–S at 3.65 Å.", "The formation energy is relative to ferromagnetic fcc Co (lower in r²SCAN+rVV10 than its usual form), antiferromagnetic δ-Mn (lower in r²SCAN+rVV10 than its usual form) and orthorhombic S₈.", "The MnS in the mixture lies 13 meV per atom below its usual form, which is in space group Fm-3m (COD 9008675).", "Learned potentials relaxed some other structures of this formula and put them higher, and DFT didn't calculate them, so one may still be lower.", "It has no gap, as the valence and conduction bands overlap, by at least 0.36 eV."]}, "run_times": {"relaxation_and_ground_state": ["The learned potential PET-OMat, first guess at the structure, which DFT may not use (4 atoms): 11 s on 4 vCPUs (AMD EPYC).", "r²SCAN+rVV10 single point, 3 runs (spin-polarised): from 48 s (4 atoms, 128 k-points) to 87 s (4 atoms, 400 k-points, light settings) on 4 vCPUs, summing to 3.5 min.", "r²SCAN+rVV10 relaxation, 8 runs (spin-polarised): from 8 s (4 atoms, 490 k-points, 4 steps) to 89 s (8 atoms, 1,440 k-points, 5 steps) on 16 vCPUs (AMD EPYC), summing to 4.3 min.", "r²SCAN+rVV10 single point, 11 runs (spin-polarised, light settings): from 10 s (4 atoms, 512 k-points) to 25 s (4 atoms, 500 k-points) on 4 vCPUs, summing to 2.8 min.", "r²SCAN+rVV10 single point, 4 runs (spin-polarised, light settings): from 9 s (8 atoms, 250 k-points) to 11 s (16 atoms, 128 k-points) on 16 vCPUs (AMD EPYC), summing to 40 s.", "r²SCAN+rVV10 single point with band energies, 5 runs (4 atoms, 2,880 k-points, spin-polarised): from 15 s (bands at 14 k-points) to 25 s (bands at 814 k-points) on 16 vCPUs (AMD EPYC), summing to 98 s.", "Together these used 2.2 vCPU-hours."]}}